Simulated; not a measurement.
{"formula": "AgFe2Cl6", "space_group": "C2", "property": "magnetic ground state among collinear orders", "method": {"name": "r²SCAN+U+rVV10 (U = 2.5 eV on Fe)", "program": "dft", "known_error": "On oxides and halides with a U in our tests, it told rightly whether a magnet has a net moment or is an antiferromagnet in 158 of 184, missed measured ordered moments by 0.3 μB on average, and gave an order to 10 of 11 that really have none. Its competing phases and elements may have used any of our builds. Put on one zero, their energies agreed within 0.13 meV per atom in nine of ten, but about one magnetic run in fifty ended in another state."}, "notes": ["The moments are spins alone, and a site's is that within a sphere whose radius is about 0.4 of its atom's shortest bond.", "A label such as Ag2 counts that element's sites, in the structure's order.", "In our tests on five chlorides and bromides, the gap in r²SCAN with a U was up to 1.5 eV too narrow.", "With a U, an order of the d orbitals can distort a crystal far more than it really does."], "caution": "Some of these results are doubtful; see the notes after them.", "values": {"magnetic_order": "ferrimagnetic", "kind_of_order_is_decided_in_this_method": false, "net_moment_μB_per_formula_unit": 1.0, "magnetisation_T": 0.052, "site_moments_μB": {"Ag2": 0.06, "Fe1": 3.84, "Fe2": -3.42, "Cl3": 0.15, "Cl4": 0.16, "Cl2": -0.05, "Cl6": 0.09, "Cl5": 0.1}, "list_of_orders": [{"order": "the ground state's order (spins opposed in all of the Fe1–Fe2 pairs at 3.74 Å, all at 3.87 Å, all at 4.58 Å and none of the Fe1–Fe1 pairs at 4.80 Å)", "energy_meV_per_magnetic_atom": -16.6}, {"order": "spins opposed in all of the Fe1–Fe2 pairs at 3.74 Å, all at 3.87 Å, none at 4.58 Å and all of the Fe1–Fe1 pairs at 4.80 Å", "energy_meV_per_magnetic_atom": -16.2}, {"order": "spins opposed in all of the Fe1–Fe2 pairs at 3.74 Å, all at 3.87 Å, all at 4.58 Å and all of the Fe1–Fe1 pairs at 4.80 Å", "energy_meV_per_magnetic_atom": -15.7}, {"order": "parallel spins", "energy_meV_per_magnetic_atom": 0}]}, "structure": {"cell": {"a": 12.6, "b": 11.299, "c": 6.466, "beta": 101.04}, "sites": [["Ag", "2a", 0, 0, 0], ["Ag", "2b", 0, 0.2089, 0.5], ["Fe", "4c", 0.1932, 0.5227, 0.5431], ["Fe", "4c", 0.2039, 0.7031, 0.0371], ["Cl", "4c", 0.1133, 0.1898, 0.88], ["Cl", "4c", 0.1202, 0.8503, 0.8424], ["Cl", "4c", 0.1289, 0.023, 0.3899], ["Cl", "4c", 0.1296, 0.3669, 0.3615], ["Cl", "4c", 0.1326, 0.6844, 0.3548], ["Cl", "4c", 0.1341, 0.5258, 0.8502]], "relaxed_in": "r²SCAN+U+rVV10 (U = 2.5 eV on Fe)", "starting_structure": "a calculated one from the Open Quantum Materials Database"}, "ground_state": {"method": "r²SCAN+U+rVV10", "program": "dft", "energy_above_hull_meV_per_atom": 69}, "notes_on_the_results": {"notes": ["By their coarse meshes of k-points, the list's energies can be several meV off.", "The crystal's relaxation began in space group C2/c with 18 atoms in the primitive cell, and didn't keep that symmetry.", "The magnetic order is undecided, since the lowest states are too close to rank with confidence. One of them has opposed spins and no net moment, and the values are for another. Spins are opposed in all of the Fe1–Fe2 pairs at 3.77 Å and in all at 3.88 Å.", "This is the lowest state found from 19 collinear starts. The list's distances and energies, per Fe, are from rougher runs with fewer k-points, on the structure relaxed from parallel spins. With the two compared states relaxed and with the full k-points, this state lies 17.9 meV per Fe below parallel spins. The gap depends on the order: in r²SCAN+U+rVV10 and on the same k-points, another state, with opposed spins and no net moment, has a gap that is 0.08 eV wider. The list leaves out further states, from −14.7 up.", "The electrons with a U may settle in several states, and this is the lowest that a search found in this cell. The orbitals with a U have less symmetry than the starting structure, and the atoms were free to follow. A run that starts from free atoms' orbitals, with high parallel spins, ends instead in another insulating state. Before DFT's relaxation, which may have begun from a structure that a learned potential had relaxed, that lies 3 meV per atom above the lowest state that a search of the orbitals finds."]}}